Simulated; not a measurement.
{"formula": "ZnO", "space_group": "P6_3mc", "property": "point defect", "of": {"defect": "F on O's site", "site": ["O", "2a", 0, 0, 0.1252]}, "method": {"name": "DD-RSH-CAM supercell at one k-point, with the atoms held where r²SCAN left them after a search in PBEsol, and corrected for its size", "program": "VASP 6.6.1, with our DFT code for the band gap and the permittivities, and pydefect 0.10.1 for the correction", "known_error": "Seventeen donors' levels were 0.19 eV from measured ones on average, but the six deeper than 0.1 eV were 0.4 off and the worst 1.7."}, "notes": ["Only the nearest neighbours are listed, so longer bonds may be left out.", "The remaining notes are on the crystal's structure and ground state.", "A crystal with this formula and space group has been made, but this one began from another, predicted structure, and needn't have the same arrangement of atoms.", "The gap of an oxide of Zn, Cd, In or tetravalent Sn in r²SCAN is often half the real one."], "caution": "Some of these results are doubtful; see the notes after them.", "structure": {"cell": {"a": 3.224, "c": 15.732}, "sites": [["Zn", "2a", 0, 0, 0], ["Zn", "2b", "1/3", "2/3", 0.1665], ["Zn", "2b", "1/3", "2/3", 0.8333], ["O", "2a", 0, 0, 0.1252], ["O", "2b", "1/3", "2/3", 0.292], ["O", "2b", "1/3", "2/3", 0.9588]], "relaxed_in": "r²SCAN", "starting_structure": "a calculated one from the Open Quantum Materials Database"}, "values": {"host_band_gap_eV": 3.78, "stable_charges": [1, 0], "transition_levels": [{"charges": "+1/0", "above_valence_band_eV": 3.75, "below_conduction_band_eV": 0.03, "kind": "shallow donor"}]}, "ground_state": {"method": "r²SCAN", "program": "our DFT code", "energy_above_hull_meV_per_atom": 6, "magnetic_order": "none"}, "notes_on_the_results": {"notes": ["Charges from +1 to −1 were calculated, in a supercell of 108 atoms whose images lie 9.7 Å apart. There, at one mean-value k-point, away from Γ, VASP relaxed eleven defect structures with PBEsol, and then, with r²SCAN, the best at each charge that the defect held. A relaxation stops, often at its first step in the second functional, once it is predicted to gain under 4 meV more in the first or 8 meV in the second, and that gain is counted. One that runs out of steps may have up to 50 meV left. The size correction (after Kumagai and Oba) uses a static permittivity of 9.1 to 9.4 by axis. Of three sites it is on the one that is lowest at a charge of +1, by 0.01 and 0.03 eV in PBEsol. Its other charges were started only there, and on another site its levels may differ.", "VASP then ran DD-RSH-CAM on two of the defect's structures and on the perfect cell, with the atoms held. Those are the states that were stable in r²SCAN or might become so, and the hybrid hasn't tested any other charge. The valence-band top is the perfect cell's highest level, moved by r²SCAN's step from its k-point to the true top, and the gap of 3.8 eV is DD-RSH-CAM's by our DFT code. DD-RSH-CAM's share of exact exchange falls from 100% at short range to 22% at long range, which is the inverse of the crystal's electronic permittivity, and is half way between at 0.3 Å.", "As the Fermi level rises through the gap, the defect's charge goes from +1 to 0. (+1/0) is shallow: no deeper state of its electron was found, and a hydrogen-like model with a calculated band mass of 0.2 free-electron masses binds it by roughly 0.032 eV. No negative state was found to be stable in the gap.", "Counting from the valence-band top, the study from r²SCAN's energies, in HSE06's gap of 2.4 eV, has (+1/0) shallow, about 0.032 eV from the conduction-band bottom by a hydrogen-like model.", "At a charge of +1, it has 4 Zn at 2.16 Å, where O had 4 Zn at 1.97 Å.", "At a charge of −1 the extra electrons spread widely from each of the search's usual starting structures that settled in PBEsol, whose conduction band lies too low. So three distorted starting structures were relaxed again at a k-point where that band lies 0.88 eV higher. None gave a settled structure with those electrons localised in the gap. A DX centre isn't ruled out.", "A shallow level's depth isn't the hybrid's own, since the model takes its mass and permittivity from the study in r²SCAN. In our tests on nine oxides of Zn, Cd or main-group metals, DD-RSH-CAM's gap was always wider than the measured one, by 0.7 eV on average. So this gap may be too wide, and levels may lie nearer one edge or both than is given.", "The remaining notes are on the crystal's structure and ground state.", "The crystal lies 6 meV per atom above another structure of this formula, a measured one (COD 2300450) in space group P6_3mc too but with its atoms arranged differently."]}, "run_times": {"this_property": ["Our DFT code, r²SCAN DFPT permittivity and Born charges with their ground state (12 atoms, 200 k-points, 675-point k-mesh for the density and further k-points of its own for the field's response): 50 s on 16 vCPUs (AMD EPYC).", "Our DFT code, RPA@r²SCAN dielectric matrix at one q-point with its ground state (12 atoms, 9 k-points, 1,271 empty bands, 150 eV screening cutoff): 38 s on 16 vCPUs (AMD EPYC).", "Our DFT code, DD-RSH-CAM single point (12 atoms, 162 k-points): 45 s on 16 vCPUs (AMD EPYC).", "Our DFT code, r²SCAN single point (12 atoms, 98 k-points): 8 s on 4 vCPUs (AMD EPYC).", "Our DFT code, HSE06 single point (12 atoms, 162 k-points): 40 s on 16 vCPUs (AMD EPYC).", "Our DFT code, r²SCAN single point with band energies (12 atoms, 162 k-points, bands at 4 k-points): 9 s on 4 vCPUs (AMD EPYC).", "Our DFT code, r²SCAN DFPT Γ-point phonons, permittivity and Born charges with their ground state (12 atoms, 200 k-points, 675-point k-mesh for the density and further k-points of its own for the field's response): 90 s on 16 vCPUs (AMD EPYC).", "pydefect, finite-size charge corrections, 11 runs: 3 to 4 s each on 4 vCPUs (AMD EPYC), summing to 35 s.", "Its runs, timed or not, include those on the perfect crystal, and the semilocal search for the defect's structures."]}}